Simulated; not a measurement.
{"formula": "Sc4TaRh5", "space_group": "P4/mmm", "property": "optical response and colour of a metal", "method": {"name": "r²SCAN", "program": "dft", "known_error": "In our tests on 21 metals, its reflectance near 633 nm missed the measured one by 4 percentage points in the median, but by 19 to 28 in copper, TiN and AuAl₂, and in an earlier test by 38 in VN."}, "notes": ["The spectrum is that of independent particles, without local fields or spin–orbit coupling. The free electrons' damping isn't calculated, but taken as 0.1 eV. The transitions between bands are smeared by 0.1 eV, and their lifetimes, which would smooth peaks and dips, are left out.", "A reflectance is a flat surface's at normal incidence, and the colour is that of its mirror reflection in daylight. They and ε are means over polarisations. The film is free-standing and has that mean ε, and the sunlight is AM1.5G. The sphere is far smaller than the wavelength, and a value for a range is a mean over photon energy. The dip is the lowest clear local minimum from 390 to 750 nm, and its place is only rough.", "The lowest plasmon is taken as the first energy at which ε₁ rises through zero with an ε₂ under 2, or under 5 if that zero is sharp. The strongest peak of energy loss can lie far higher. Over 8 eV ε₁ often grazes zero, so the plasmon can be many eV wide, and another zero could have counted. Its energy hasn't been tested against measurement."], "structure": {"cell": {"a": 3.169, "c": 16.405}, "sites": [["Sc", "2g", 0, 0, 0.2014], ["Sc", "2g", 0, 0, 0.4004], ["Ta", "1a", 0, 0, 0], ["Rh", "1d", 0.5, 0.5, 0.5], ["Rh", "2h", 0.5, 0.5, 0.0942], ["Rh", "2h", 0.5, 0.5, 0.2991]], "relaxed_in": "r²SCAN", "starting_structure": "a calculated one from the Alexandria database"}, "values": {"unscreened_plasma_energy_of_free_electrons_eV": 4.14, "least_unscreened_plasma_energy_over_polarisations_eV": 3.77, "polarisation_of_plasmon_and_onset": "along c", "lowest_plasmon_eV": 11.65, "interband_onset_eV": null, "reflectance_percent": {"450 nm": 32, "550 nm": 42, "633 nm": 53, "650 nm": 55}, "permittivity_at_633_nm": {"ε1": -3.9, "ε2": 11}, "dip_in_reflectance": {"wavelength_nm": 440, "reflectance_percent": 32}, "interband_ε2": {"0.5 eV": 105, "0.75 eV": 52, "1 eV": 34, "1.25 eV": 20, "1.5 eV": 16, "2 eV": 10, "3 eV": 8.3, "5 eV": 14}, "plasmonic_quality_−ε1/ε2_at_633_nm": 0.36, "colour_CIELAB": {"L*": 71, "a*": 7, "b*": 13, "C*": 15}, "sunlight_absorbed_by_an_opaque_piece_percent": 41, "daylight_through_a_10_nm_film_percent": 43, "width_of_hyperbolic_range_eV": 0.0, "absorption_of_a_small_sphere_in_water_um2_per_um3": {"400 to 700 nm": 20, "700 to 1350 nm": 6.2}, "mean_interband_ε2_from_800_to_2500_nm": 39}, "ground_state": {"method": "r²SCAN", "program": "dft", "energy_above_hull_meV_per_atom": 49, "magnetic_order": "none"}, "notes_on_the_results": {"notes": ["The free electrons' plasma energy is 4.14 eV (3.8 across c and 4.8 along c). The plasmon is given for light polarised along c, where the crystal conducts best. That polarisation's ε₁ first rises through zero at 2.38 eV, but with an ε₂ of 5.7 that is too damped to count as a plasmon. The lowest zero that is sharp, or has little loss, is the plasmon at 11.65 eV.", "Up to 8 eV, the mean ε₂ of the transitions between bands has a local peak of 22 at 4.4 eV. For light polarised along c, the ε₂ of the transitions between bands is already over 1 at 0.3 eV, the lowest energy that is looked at, so no onset is given. A clear window, in which it stays under 1 just above the plasmon, is looked for only where the plasmon lies under 5 eV.", "At 633 nm, depending on the polarisation, it reflects 51% across c and 57% along c, a contrast of 6 points.", "Between 0.5 and 5 eV, a small sphere of it in water absorbs with its most prominent peak at 2.28 eV, where its cross-section for each volume is 26 μm² per μm³ and ε is −1.7 + 6.4i for the polarisation that absorbs most. By 5 eV that cross-section has risen further, to 38. The sphere's plasmon needs ε₁ near −3.5 and a small ε₂.", "From 2.24 eV to 2.37 eV, ε₁ is negative for one polarisation and positive for another, and that is the widest of several such stretches. But to count as hyperbolic it has to be larger in size than ε₂ in both, and no such range is 0.05 eV wide. Within that stretch it comes nearest at 2.33 eV, where ε is 1.1 + 9.4i across c and −0.84 + 6.0i along c."]}, "run_times": {"this_property": ["r²SCAN single point with independent-particle optics (10 atoms, 392 k-points, 173 bands, k·p interpolation between the k-points): 2.1 min on 4 vCPUs (AMD EPYC)."]}}